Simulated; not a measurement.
{"formula": "BaPd2InSn", "space_group": "P4/nmm", "property": "Mössbauer parameters", "of": {"nucleus": "119Sn"}, "method": {"name": "r²SCAN", "program": "dft", "known_error": "In our tests its isomer shifts missed 27 measured ones by 0.12 mm/s on average, and its splittings were typically a quarter off, and too large for tin(II)."}, "notes": ["The parameters are for atoms at rest. Velocities are for the γ ray of 23.87 keV. The splitting has the sign of eQVzz, for the excited level's tabulated quadrupole moment Q of −132 mb (Stone, IAEA, INDC(NDS)-0833, 2021).", "The isomer shift is against CaSnO₃ or SnO₂, from the density at the nucleus by a straight line that is fitted to the measured shifts of 27 sites. How well it ranks similar crystals hasn't been tested.", "Spin–orbit coupling is left out, which can move the gradients at and beside In and Sn. In our tests it moved some heavy elements' by next to nothing, and Bi's in Bi₂Se₃ by over half."], "structure": {"origin_choice": 2, "cell": {"a": 4.765, "c": 10.845}, "sites": [["Ba", "2c", 0.25, 0.25, 0.2433], ["Pd", "2a", 0.75, 0.25, 0], ["Pd", "2c", 0.25, 0.25, 0.6322], ["In", "2b", 0.75, 0.25, 0.5], ["Sn", "2c", 0.25, 0.25, 0.8838]], "relaxed_in": "r²SCAN", "starting_structure": "a calculated one from the Open Quantum Materials Database"}, "values": {"sites": {"Sn": {"isomer_shift_mm_per_s": 1.89, "quadrupole_splitting_mm_per_s": 0.07, "Vzz_1e21_V_per_m2": -0.82, "asymmetry": 0, "Vzz_axis": "along c (towards a neighbouring Pd)"}}}, "ground_state": {"method": "r²SCAN", "program": "dft", "energy_above_hull_meV_per_atom": 6, "magnetic_order": "none"}, "notes_on_the_results": {"notes": ["At Sn, a coarser mesh of k-points changes the quadrupole splitting by 0.01 mm/s.", "By Löwdin's projections, Sn's valence shell holds 1.40 s and 2.74 p electrons, of which the p orbital along the axis of Vzz holds 0.92 electrons, and the two across it 0.91 each on average. These counts move charge from anions to cations, so they compare only between sites with like neighbours, and to about 0.03 electron. In our tests an imbalance of under 0.2 electron followed the gradient poorly. In a few test crystals an s electron was worth about +3.6 mm/s of shift, and a p electron −0.4."]}, "run_times": {"this_property": ["r²SCAN single point with electric field gradients, 2 runs (10 atoms): 15 s (768 k-points) and 19 s (1,620 k-points) on 16 vCPUs (AMD EPYC).", "r²SCAN single point (10 atoms, 384 k-points): 32 s on 4 vCPUs (AMD EPYC).", "Together these used 11 vCPU-minutes."]}}